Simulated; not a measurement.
{"formula": "TbY3S6", "space_group": "P2_1/m", "property": "effective masses", "method": {"name": "r²SCAN without spin–orbit coupling or phonons, as the bare bands' conductivity masses, averaged over each edge's carriers at 300 K", "program": "Our DFT code and BoltzTraP2 26.3.1", "known_error": "We have no test with 4f electrons in the core, and in our tests against HSE06 with spin–orbit coupling, r²SCAN's mean masses were 8% off for the electrons of 12 semiconductors and 13% off for the holes of nine, which were mostly too light."}, "notes": ["A carrier's mass is the harmonic mean over directions.", "The distance to the next band is the least at one k-point, among the states within 0.1 eV of the edge.", "Real 4f levels, which are left out, can lie within the gap, and then take the place of a band edge.", "The remaining notes are on the crystal's structure and ground state.", "Tb is calculated as trivalent, with its 4f electrons held in the core, so their moment and levels are left out. Its PAW file is pslibrary's, regenerated with an added f projector that was set by agreement with VASP.", "The gap in r²SCAN is typically 20 to 30% too narrow, by our tests."], "structure": {"cell": {"a": 11.022, "b": 3.948, "c": 11.289, "beta": 108.69}, "sites": [["Tb", "2e", 0.0448, 0.25, 0.1906], ["Y", "2e", 0.1612, 0.25, 0.584], ["Y", "2e", 0.4333, 0.25, 0.3315], ["Y", "2e", 0.6826, 0.25, 0.0034], ["S", "2e", 0.1108, 0.25, 0.9622], ["S", "2e", 0.3981, 0.25, 0.563], ["S", "2e", 0.477, 0.25, 0.1127], ["S", "2e", 0.7449, 0.25, 0.7765], ["S", "2e", 0.8092, 0.25, 0.2509], ["S", "2e", 0.9185, 0.25, 0.5982]], "relaxed_in": "r²SCAN", "starting_structure": "a calculated one from the Alexandria database"}, "values": {"electron_mass_mₑ": 0.78, "electron_masses_by_direction_mₑ": {"along b": 0.43, "normal to the ab plane": 0.95, "along a": 2.0}, "electron_density_of_states_mass_mₑ": 0.93, "effective_density_of_conduction_states_at_300_K_per_cm3": 2.2e+19, "conduction_bottom_at": "Γ", "distance_to_the_next_conduction_band_eV": 0.53, "hole_mass_mₑ": 0.8, "hole_masses_by_direction_mₑ": {"along [10−1]": 0.37, "along b": 1.8, "at 3° from [101]": 2.2}, "hole_density_of_states_mass_mₑ": 1.1, "effective_density_of_valence_states_at_300_K_per_cm3": 3.1e+19, "valence_top_at": "Γ", "distance_to_the_next_valence_band_eV": 0.37}, "ground_state": {"method": "r²SCAN", "program": "our DFT code", "energy_above_hull_meV_per_atom": 8, "magnetic_order_without_4f_moments": "none"}, "run_times": {"this_property": ["Our DFT code, r²SCAN single point with band energies, 6 runs (20 atoms, 20 k-points): from 6 s (bands at 39 k-points) to 26 s (bands at 320 k-points) on 16 vCPUs (AMD EPYC), summing to 1.9 min.", "BoltzTraP2, band interpolation and Boltzmann transport (20 atoms, 4 bands, 575 irreducible k-points): 10 s on 4 vCPUs (AMD EPYC).", "Together these used 30 vCPU-minutes."]}}